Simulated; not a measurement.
{"formula": "La2FeSnO6", "space_group": "R-3", "property": "altermagnetism and spin splitting", "method": {"name": "r²SCAN+U (U = 2.5 eV on Fe)", "program": "dft", "known_error": "Its classing of a given order agreed with a second analysis for all 137 antiferromagnets in our tests, so it is as sure as the calculated order and structure."}, "notes": ["The values leave out spin–orbit coupling.", "The remaining notes are on the crystal's structure and ground state.", "In our tests on oxides, the gap in r²SCAN with a U missed measured ones by 0.5 eV on average, and was about as often too wide as too narrow.", "r²SCAN+U can choose the wrong magnetic order, or give one to a crystal that really has none."], "caution": "The crystal's structure or ground state is in some doubt; see the notes after the results.", "structure": {"cell": {"a": 5.811, "c": 13.518}, "sites": [["La", "6c", 0, 0, 0.2489], ["Fe", "3a", 0, 0, 0], ["Sn", "3b", 0, 0, 0.5], ["O", "18f", 0.0113, 0.4146, 0.2514]], "relaxed_in": "r²SCAN+U (U = 2.5 eV on Fe)", "starting_structure": "a calculated one from the Alexandria database"}, "values": {"is_altermagnet": false, "largest_spin_moment_within_a_sphere_μB": 3.48}, "ground_state": {"method": "r²SCAN+U", "program": "dft", "energy_above_hull_meV_per_atom": 49, "magnetic_order": "antiferromagnetic"}, "notes_on_the_results": {"notes": ["In the calculated order, spins are opposed in 2/3 of the Fe–Fe pairs at 5.62 Å and in 2/3 at 5.81 Å. The real crystal's pattern can be another.", "It isn't an altermagnet, since a translation takes one spin's atoms to the other's, which makes the two spins' bands the same at every k-point. None of the orders that were searched is one.", "The remaining notes are on the crystal's structure and ground state.", "The lowest calculated mixture of competing phases rests on the fitted energy of Fe, with which that metal's compounds are usually off by 0.1 eV for each of its atoms, and seldom by over 0.3. Alloys and other metal-rich compounds of Fe are left out in r²SCAN+U, and one of them might lower the mixture."]}}